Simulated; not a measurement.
{"formula": "KGaF4", "space_group": "Cmcm", "property": "band gap", "method": {"name": "HSE06, without phonons or spin–orbit coupling, but for the values that name the coupling", "program": "dft"}, "notes": ["Coordinates of k are in the reciprocal axes of the conventional cell."], "values": {"band_gap_eV": 7.96, "gap_type": "indirect", "valence_top_at": "zone-boundary point k = (0.5, 0.5, 0)", "conduction_bottom_at": "Γ", "least_direct_gap_eV": 8.19, "least_direct_gap_at": "Γ", "band_gap_with_spin_orbit_eV": 7.96}, "structure": {"cell": {"a": 3.873, "b": 12.07, "c": 7.532}, "sites": [["K", "4c", 0, 0.2718, 0.25], ["Ga", "4a", 0, 0, 0], ["F", "4b", 0, 0.5, 0], ["F", "4c", 0, 0.0368, 0.25], ["F", "8f", 0, 0.1485, 0.548]], "relaxed_in": "r²SCAN", "starting_structure": "a calculated one from the Open Quantum Materials Database"}, "ground_state": {"method": "r²SCAN", "program": "dft", "energy_above_hull_meV_per_atom": 0, "band_gap_eV": 6.48, "magnetic_order": "none"}, "notes_on_the_results": {"notes": ["Spin–orbit coupling doesn't change the gap in r²SCAN on this structure, and so is taken not to change HSE06's."], "on_the_method": {"known_error": "In our tests on 19 halides to which it gave over 6 eV, HSE06 was 2 eV narrower than the measured gap on average."}}, "run_times": {"this_property": ["HSE06 single point with band energies (12 atoms, 45 k-points, bands at 6 k-points): 15 s on 16 vCPUs (Intel Xeon).", "r²SCAN+SOC single point with band energies (12 atoms, 48 k-points, with a search for the band edges over many further k-points): 7 s on 16 vCPUs (Intel Xeon).", "Together these used 5.9 vCPU-minutes.", "Of these, the runs added for a study of the band edges with spin–orbit coupling (methods run: r²SCAN+SOC) used 1.9 vCPU-minutes.", "A calculation may also rest on runs that weren't added for it."]}}